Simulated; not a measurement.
{"formula": "MnIrSn", "space_group": "F-43m", "property": "relaxed structure and ground state", "method": {"name": "vdW-DF2", "program": "VASP 6.6.1", "in_general": "The crystal is relaxed with density functional theory in VASP, a plane-wave PAW code, using vdW-DF2, a nonlocal van der Waals functional, with spin. DFT starts from a learned potential's guess (PET-MAD or PET-OMat) where that lies near the starting structure, and from the starting structure too where the guess goes far. A few collinear magnetic orders are tried wherever a moment survives, and the relaxation keeps the starting symmetry unless such an order lowers it. All this is at 0 K, for perfectly ordered crystals, without zero-point energy, spin–orbit coupling or a Hubbard U. VASP gives the energies, forces and stresses, and our own optimiser moves the atoms and the cell, with the stress corrected for the finite cutoff.", "caveats": ["This functional's exchange is a GGA's, which makes a magnetic insulator's gap far too narrow, or closes it. In our test rev-vdW-DF2 gave NiCl₂ 1.0 eV, where HSE06 gave 4.2."]}, "notes": ["This functional's exchange is a GGA's, which makes a magnetic insulator's gap far too narrow, or closes it. In our test rev-vdW-DF2 gave NiCl₂ 1.0 eV, where HSE06 gave 4.2."], "structure": {"cell": {"a": 6.334}, "sites": [["Mn", "4a", 0, 0, 0], ["Ir", "4c", 0.25, 0.25, 0.25], ["Sn", "4b", 0.5, 0.5, 0.5]], "relaxed_in": "vdW-DF2", "starting_structure": "a calculated one from the Open Quantum Materials Database", "before_relaxation": {"space_group": "F-43m", "cell": {"a": 6.149}, "sites": [["Mn", "4a", 0, 0, 0], ["Ir", "4c", 0.25, 0.25, 0.25], ["Sn", "4b", 0.5, 0.5, 0.5]]}}, "values": {"volume_Å3_per_atom": 21.17, "density_g_per_cm3": 9.56, "formation_energy_eV_per_atom": -0.134, "band_gap_eV": 0.0, "magnetic_order": "antiferromagnetic", "net_spin_moment_μB_per_formula_unit": 0.0, "largest_atomic_spin_moment_μB": 3.66}, "notes_on_the_results": {"notes": ["Relaxed MnIrSn: space group F-43m, 3 atoms in the primitive cell, 21.17 Å³ per atom, 9.56 g/cm³", "Neighbours: Mn has 4 Ir at 2.74 Å and 6 Sn at 3.17 Å. Ir has 4 Mn at 2.74 Å and 4 Sn at 2.74 Å. Sn has 4 Ir at 2.74 Å and 6 Mn at 3.17 Å.", "Formation energy: −0.134 eV per atom, from antiferromagnetic γ-Mn (space group I4/mmm, not its usual form), fcc Ir (space group Fm-3m) and grey Sn (space group Fd-3m).", "Magnetism: antiferromagnetic, with no net moment. Spins are opposed in 2/3 of the Mn–Mn pairs at 4.48 Å and in 1/3 at 6.33 Å. The moments within atomic spheres, whose radii are about 0.4 of each atom's shortest bond and so grow with it, are Mn ±3.66 μB.", "This is the lowest state found from five collinear starts. On the structure relaxed from parallel spins, rougher runs with fewer k-points give the states these energies in meV per Mn, by the share of Mn–Mn pairs that are opposed: this order (2/3 at 4.48 Å and 1/3 at 6.33 Å), −141; 2/3 at 4.48 Å and none at 6.33 Å, −130; half at 4.48 Å and all at 6.33 Å, −128; 7/12 at 4.48 Å and half at 6.33 Å, −120; parallel, 0. With the full k-points, and relaxed only where that promised a gain, this state lies 141 meV per Mn below parallel spins. This order promised next to none, so its structure is the one to which the parallel start relaxed.", "Band gap (vdW-DF2): none, so it is a metal. The density of states at the Fermi level, averaged over about 0.1 eV, is 0.43 per eV per atom."]}, "run_times": {"this_calculation": ["The learned potential PET-OMat, first guess at the structure, which DFT may not use (3 atoms): 10 s on 4 vCPUs (AMD EPYC).", "VASP, vdW-DF2 single point, 11 runs (spin-polarised): from 19 s (3 atoms, 4×4×4 k-mesh, light settings) to 9.8 min (12 atoms, 432 k-points) on 16 vCPUs, summing to 30 min.", "The learned potential PET-OMat, finite-difference Hessian to precondition DFT's relaxation, 4 runs: from 10 s (3 atoms) to 11 s (6 atoms) on 4 vCPUs (AMD EPYC), summing to 42 s.", "VASP, vdW-DF2 relaxation, 4 runs (spin-polarised): from 1.9 min (3 atoms, 7×7×7 k-mesh, 3 steps) to 12 min (6 atoms, 864 k-points, 3 steps) on 16 vCPUs, summing to 24 min.", "VASP, vdW-DF2 single point with band energies (12 atoms, 432 k-points, bands at 61 k-points, spin-polarised): 23 min on 16 vCPUs (Intel Xeon).", "Together these used 21 vCPU-hours."]}}